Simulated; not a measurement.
{"material": "perovskite CaTiO₃ with 1 Mg for Ti and 2 La for Ca in 8 formula units, in the lowest arrangement found, stress-free", "wanted": "its permittivity, soft modes and gap, as a capacitor's dielectric", "series": ["perovskite ATiO₃ with 1 Mg for Ti and 2 La for A in 8 formula units, in the lowest arrangement found, stress-free: A changes", "perovskite CaTiO₃ with 1 Mg for Ti in 8 formula units, made neutral, in the lowest arrangement found, stress-free: what makes it neutral changes", "perovskite CaTiO₃ with 1 M for Ti and 2 La for Ca in 8 formula units, in the lowest arrangement found, stress-free: M changes"], "method": "Plane-wave PAW DFT in VASP 6.6.1 (a patched build, r10), at 0 K and without spin, in a neutral periodic cell, Ca₆La₂Ti₇MgO₂₄. It has a cutoff of 600 eV, mostly the GW potentials, a correction for Pulay stress, and 8 k-points, moved a quarter of a step off Γ. The learned potential PET-MAD relaxed all 3 distinct arrangements of the added and missing atoms. It then searched for distortions from 40 shaken starts, and PBEsol relaxed its lowest 3 minima and went on from the lowest. As the cell repeats, its added La and Mg atoms form endless rows of sites under 4 Å apart. Each functional relaxed the atoms and the lattice itself, and went on downhill wherever a vibration at Γ was unstable, alone or with a strain, whose stiffness was taken from the learned potential. So only distortions with this cell's period were tried. Force constants are by central differences: along all 117 directions in PBEsol, and along the soft and polar ones (19 in r²SCAN+rVV10 and 22 in the LDA) in the others, with PBEsol's between the rest. Optical permittivities and Born charges are by perturbation theory, which VASP doesn't have for meta-GGAs. So each permittivity that is labelled r²SCAN+rVV10 has that functional's structure and forces, but PBEsol's optical part and Born charges on that structure. For fields of 1 MV/cm, the atoms are relaxed at fixed strain under the field's forces on their zero-field Born charges, with the symmetry that the field leaves. Gaps are on a finer mesh through Γ. A hybrid's is for the r²SCAN+rVV10 structure, as PBEsol's gap there plus the hybrid's change from it on a coarse mesh. The dielectric-dependent hybrid is PBE0 with its share of exact exchange set to 1 over PBEsol's mean optical permittivity there.", "definitions": "Permittivities are relative and at fixed strain, for one domain with classical ions at 0 K, and have no part from moving walls, hopping defects or carriers. a, b and c are the conventional axes of the ideal perovskite structure, as this cell deforms them. Where it shears them, values along a, b and c are along the three perpendicular directions that lie nearest to them. A mean is a third of the trace. A numerical range is for every force constant being 0.1 eV/Å² stiffer or softer, and a permittivity is given as over a value where a direction that carries a dipole is too flat to resolve. The permittivity between two fields is the change in electric displacement over the change in field, each applied to the relaxed cell. An axis's soft mode is the lowest transverse vibration that gives at least a tenth of the ions' permittivity along it, or else the one that gives most. Where several give about a tenth, a slight change in the forces can change which that is. A negative frequency is an imaginary one. A polar distortion is one that allows a polarisation which the ions on their ideal sites wouldn't, and may be only a dopant's off-centring. Shifts are from the nearest ideal sites, less the anions' mean shift. Their polarisation has no part from the electrons, and includes that of the atoms that move around a dopant or vacancy, which isn't ferroelectricity. Space groups hold within 0.012 Å, and coordinations are Hoppe's effective ones. A cell's framework is the bonds of the cations on Ti's sites, up to 1.3 times each one's mean length. The cell counts as its phase while it keeps most of the ideal framework's bonds, gains few others, and keeps roughly its shape, so it may be tilted, distorted, or rebuilt around a dopant.", "known_errors": ["Against measurements, where the first method is judged by marks that were set beforehand. In these checks alone, a cell with any polar distortion counts as having a 1/ε of 0, since none of the measured crystals is ferroelectric.", "1/ε of titanates and KTaO₃ at room temperature, in r²SCAN+rVV10, PBEsol and the LDA: 5 values are off by a mean 46%, 61% and 32%, or with signs −43%, −61% and −12% (mark 20%). That misses. Scored again afterwards, with each polar cell's own permittivity: 5 values are off by a mean 36%, 42% and 32%, or with signs −33%, −41% and −12%.", "1/ε of rutile, titanates and BaZrO₃ under 50 K, in r²SCAN+rVV10, PBEsol and the LDA: 6 values are off by a mean 32%, 49% and 31%, or with signs −27%, −49% and −2.7% (mark 20%). That misses.", "1/ε between undoped oxides or their axes, in r²SCAN+rVV10, PBEsol and the LDA: 20 changes are off by 23%, 24% and 26% of their mean size (mark 50%); the sign is right in 20, 20 and 20 of 20 (mark 80%). That passes. Scored again afterwards, with each polar cell's own permittivity: 20 changes are off by 24%, 26% and 26% of their mean size; the sign is right in 20, 19 and 20 of 20.", "1/ε with doping or alloying, in rutile, perovskites and MgO, where Al in rutile has only a sign, in r²SCAN+rVV10, PBEsol and the LDA: 7 changes are off by 132%, 122% and 136% of their mean size (mark 50%); the sign is right in 8, 5 and 7 of 10 (mark 80%). That misses. Scored again afterwards, with each polar cell's own permittivity: 7 changes are off by 62%, 72% and 63% of their mean size; the sign is right in 8, 6 and 7 of 10.", "Whether a crystal, alloy or strained film is ferroelectric when cold, in r²SCAN+rVV10, PBEsol and the LDA: it's right in 17, 15 and 17 of 19 (mark 80%). That passes.", "SrTiO₃'s permittivity between ±1 MV/cm at room temperature, from a fit that is probably extrapolated, and which of two directions in rutile a field lowers more, in r²SCAN+rVV10, PBEsol and the LDA: 1 value is off by 39%, 54% and 17%, or with signs 39%, 54% and 17% (mark 30%); the sign is right in 1, 1 and 1 of 1 (mark 100%). That misses.", "Undoped oxides' soft modes at room temperature, in r²SCAN+rVV10, PBEsol and the LDA: 11 values are off by a mean 17%, 27% and 15%, or with signs −14%, −27% and −9% (mark 15%). That misses.", "Undoped oxides' lattice constants at room temperature, in r²SCAN+rVV10, PBEsol and the LDA: 12 values are off by a mean 0.2%, 0.3% and 1.2%, or with signs −0.2%, −0.3% and −1.2% (mark 0.5%). That passes.", "Undoped oxides' optical permittivity, which for the first method is PBEsol's on its structure, in r²SCAN+rVV10, PBEsol and the LDA: 7 values are off by a mean 15%, 16% and 15%, or with signs 15%, 16% and 15% (mark 10%). That misses.", "Undoped oxides' gaps, mostly optical ones, in HSE06, the dielectric-dependent hybrid, r²SCAN+rVV10, PBEsol and the LDA: 18 values are off by a mean 8%, 6%, 29%, 42% and 40%, or with signs −2.6%, 3.0%, −29%, −42% and −40% (mark 10%); 11 changes are off by 38%, 20%, 38%, 48% and 43% of their mean size (mark 50%); the sign is right in 10, 11, 10, 9 and 10 of 11 (mark 80%). That passes.", "Undoped CaTiO₃'s permittivity in r²SCAN+rVV10 is about 290 to 590 along its axes, against a measured 170 at room temperature (quoted by Železný and others).", "A ferroelectric cell's permittivity is that of one frozen domain. So a dopant or strain that makes it more polar can lower it here, and yet raise it at room temperature, by bringing the Curie point nearer. No such permittivity has a check against measurements.", "A finer k-mesh moved a soft mode's force constant by up to 0.1 eV/Å² in rutile, anatase and SrTiO₃, which is about 3% of a permittivity of 100, and 30% of one of 1,000. Equivalent axes can differ by as much. Four cases were repeated whole on finer meshes, which moved their gaps by under 1%.", "In the first 63 repeats in Quantum ESPRESSO, with other potentials, PBEsol's 1/ε differed by a median 3%. Soft crystals differed more: KTaO₃'s permittivity was about 330 here and 2,500 there, and BaO's 109 and 75.", "A doped cell is one arrangement, and not an average over them. So the arrangement, and the cell's shape, can decide the sign of a change, and of a trend with the share.", "The learned potential slightly favours polar forms. Of the first 135 cells that were searched again from another seed, two ended lower, by 1 and 4 meV per formula unit. "], "doubts": ["Some of these results are doubtful; see the notes after them."], "static_permittivity_along_a_b_c": {"r²SCAN+rVV10": [82.8, 96.7, 171], "PBEsol": [86.6, 81.8, 198], "LDA": [72.3, 140, 121]}, "mean_static_permittivity": {"r²SCAN+rVV10": 117, "PBEsol": 122, "LDA": 111}, "optical_permittivity_along_a_b_c": {"PBEsol on the r²SCAN+rVV10 structure": [5.79, 5.79, 5.86], "PBEsol": [5.76, 5.74, 5.84], "LDA": [5.85, 5.91, 5.91]}, "along c (the most polarisable axis in PBEsol)": {"static_permittivity's_numerical_range": {"r²SCAN+rVV10": [157, 189], "PBEsol": [179, 221], "LDA": [114, 129]}, "permittivity_between_fields_of_±1_MV_per_cm": {"r²SCAN+rVV10": 123, "PBEsol": 134, "LDA": 103}, "polarisation_gained_in_each_field_uC_per_cm2": {"r²SCAN+rVV10": [10.21, 11.43], "PBEsol": [11.15, 12.46], "LDA": [8.98, 9.1]}, "energy_stored_in_each_field_J_per_cm3": {"r²SCAN+rVV10": [4.47, 4.82], "PBEsol": [4.78, 5.09], "LDA": [4.16, 4.17]}}, "soft_mode_along_a_b_c_per_cm": {"r²SCAN+rVV10": [135, 89, 83], "PBEsol": [132, 87, 79], "LDA": [142, 86, 95]}, "its_share_of_the_ions'_permittivity": {"r²SCAN+rVV10": [0.27, 0.18, 0.36], "PBEsol": [0.25, 0.11, 0.5], "LDA": [0.25, 0.35, 0.11]}, "the_cell's_lowest_and_highest_optical_vibration_per_cm": {"PBEsol": [75, 781]}, "gap_eV": {"r²SCAN+rVV10": 2.7, "PBEsol": 2.33, "LDA": 2.24, "HSE06": 3.86, "dielectric-dependent hybrid": 3.88}, "dielectric-dependent_hybrid's_share_of_exact_exchange": 0.172, "space_group": {"r²SCAN+rVV10": "P1, with a polar distortion", "PBEsol": "P1, with a polar distortion", "LDA": "P1, with a polar distortion"}, "a_b_c_A": {"r²SCAN+rVV10": [3.847, 3.855, 3.837], "PBEsol": [3.842, 3.852, 3.829], "LDA": [3.808, 3.807, 3.794]}, "angles_deg": {"r²SCAN+rVV10": [90.0, 90.0, 90.7], "PBEsol": [90.0, 90.0, 90.8], "LDA": [90.0, 90.0, 90.9]}, "volume_per_formula_unit_A3": {"r²SCAN+rVV10": 56.9, "PBEsol": 56.67, "LDA": 55.0}, "mean_polar_shift_of_Ti_along_a_b_c_A": {"r²SCAN+rVV10": [-0.005, -0.049, 0.006], "PBEsol": [-0.008, -0.058, 0.006], "LDA": [-0.002, -0.024, 0.002]}, "polarisation_of_the_ions'_shifts_by_formal_charges_uC_per_cm2": {"r²SCAN+rVV10": 7.5, "PBEsol": 8.7, "LDA": 4.2}, "mean_angle_at_the_anions_that_join_octahedra_deg": {"r²SCAN+rVV10": 155.1, "PBEsol": 154.2, "LDA": 154.1}, "what_explains_them_in_r²SCAN+rVV10": {"by_element": {"Ca": {"mean_bond_A": 2.487, "shortest_bond_A": 2.316, "coordination": 7.6, "largest_shift_A": 0.31, "mean_PBEsol_born_charge_along_a_b_c_e": [2.62, 2.48, 2.45]}, "La": {"mean_bond_A": 2.537, "shortest_bond_A": 2.326, "coordination": 8.3, "largest_shift_A": 0.17, "mean_PBEsol_born_charge_along_a_b_c_e": [3.91, 4.22, 4.28]}, "Ti": {"mean_bond_A": 1.949, "shortest_bond_A": 1.845, "coordination": 5.8, "largest_shift_A": 0.12, "mean_PBEsol_born_charge_along_a_b_c_e": [6.31, 6.28, 6.43]}, "Mg": {"mean_bond_A": 2.036, "shortest_bond_A": 2.014, "coordination": 6.0, "largest_shift_A": 0.06, "mean_PBEsol_born_charge_along_a_b_c_e": [2.5, 2.62, 2.56]}, "O": {"largest_shift_A": 0.47, "mean_PBEsol_born_charge_along_a_b_c_e": [-2.93, -2.91, -2.95]}}, "framework's_bonds": {"ideal": 48, "lost": 0, "new": 0}, "valence_edge": {"over_the_mean_potential_at_the_oxygen_cores_eV": 121.95, "elements'_shares": {"O": 0.94}}, "conduction_edge": {"over_the_mean_potential_at_the_oxygen_cores_eV": 124.65, "elements'_shares": {"Ti": 0.94}}}, "changes": {"from": "perovskite CaTiO₃, stress-free", "1000 over the mean static permittivity": {"r²SCAN+rVV10": 6.6, "PBEsol": 8.0, "LDA": 3.8, "methods_agree_on_the_sign": "yes", "note": "In PBEsol this change is only an estimate, since a direction in the cell that it's compared with is too flat to resolve. With a force constant of 0.02 eV/Å² there, 1000 over that cell's permittivity is 0.2, but it could be from 0 to 0.9."}, "the permittivity between fields of ±1 MV/cm along the most polarisable axis": {"r²SCAN+rVV10": -68.0, "PBEsol": -74.0, "LDA": -46.0, "methods_agree_on_the_sign": "yes"}, "the gap, in eV": {"r²SCAN+rVV10": -0.14, "PBEsol": -0.1, "LDA": -0.18, "HSE06": -0.11, "dielectric-dependent hybrid": 0.02, "methods_agree_on_the_sign": "too close to tell"}}, "r²SCAN+rVV10_structure": {"cell_A": [[7.693, -0.046, 0.0], [-0.046, 7.711, 0.0], [0.0, 0.0, 7.674]], "fractional_positions": {"Ca": "0.0125 0.9780 0.9968; 0.9772 0.0251 0.5090; 0.5324 0.9897 0.9930; 0.4791 0.0196 0.5042; 0.5179 0.4672 0.9929; 0.4911 0.5166 0.5067", "La": "0.0068 0.4813 0.9967; 0.9801 0.5073 0.5049", "Ti": "0.2513 0.2375 0.2519; 0.2537 0.2396 0.7502; 0.2547 0.7468 0.2482; 0.2567 0.7509 0.7536; 0.7442 0.2383 0.2510; 0.7418 0.7506 0.2499; 0.7456 0.7565 0.7487", "Mg": "0.7456 0.2458 0.7498", "O": "0.2026 0.2208 0.0017; 0.9994 0.2879 0.2808; 0.2101 0.0031 0.2959; 0.2893 0.2881 0.4970; 0.0071 0.2895 0.7180; 0.2108 0.0006 0.7049; 0.2797 0.8059 0.9998; 0.0041 0.7164 0.2148; 0.2865 0.5061 0.2055; 0.2313 0.7048 0.4988; 0.0059 0.7152 0.7833; 0.2879 0.5068 0.7907; 0.7678 0.2941 0.0088; 0.4949 0.2084 0.2122; 0.7878 0.9981 0.2053; 0.7226 0.2039 0.4906; 0.4884 0.2099 0.7870; 0.7900 0.9901 0.7929; 0.7092 0.7134 0.0027; 0.5023 0.7952 0.2887; 0.7159 0.5038 0.2923; 0.7971 0.7825 0.4980; 0.5008 0.7948 0.7123; 0.7181 0.5100 0.7106"}}, "notes_on_the_results": {"doubts": ["The functionals differ more than twofold on the polarisation of its ions' shifts, so their static permittivities are for different states.", "In r²SCAN+rVV10, PBEsol and the LDA the cell is polar, so its permittivity may be a frozen ferroelectric's, and far from that at room temperature."]}, "run_times": ["a search with the learned potential PET-MAD (40 atoms): 185 s on 16 vCPUs (Intel Xeon).", "PBEsol relaxation in VASP, 4 runs (40 atoms): 225 to 591 s each on 32 vCPUs (AMD EPYC, Intel Xeon).", "PBEsol forces on displaced atoms in VASP, 13 runs (40 atoms): 1,504 to 2,944 s each on 32 vCPUs (AMD EPYC, Intel Xeon).", "r²SCAN+rVV10 relaxation in VASP (40 atoms): 815 s on 32 vCPUs (AMD EPYC).", "PBEsol permittivity and Born charges by perturbation theory in VASP, 2 runs (40 atoms): 1,759 to 1,996 s each on 32 vCPUs (AMD EPYC).", "r²SCAN+rVV10 forces on displaced atoms in VASP, 8 runs (40 atoms): 924 to 1,611 s each on 32 vCPUs (AMD EPYC, Intel Xeon).", "r²SCAN+rVV10 relaxation under constant forces in VASP, 4 runs (40 atoms): 1,086 to 1,819 s each on 32 vCPUs (AMD EPYC, Intel Xeon).", "r²SCAN+rVV10 levels on a fine mesh in VASP (40 atoms): 807 s on 32 vCPUs (AMD EPYC).", "PBEsol relaxation under constant forces in VASP, 2 runs (40 atoms): 671 to 1,137 s each on 32 vCPUs (AMD EPYC).", "PBEsol levels on a fine mesh in VASP, 2 runs (40 atoms): 356 to 429 s each on 32 vCPUs (AMD EPYC, Intel Xeon).", "LDA relaxation in VASP (40 atoms): 496 s on 32 vCPUs (Intel Xeon).", "LDA forces on displaced atoms in VASP, 4 runs (40 atoms): 221 to 1,984 s each on 32 vCPUs (AMD EPYC).", "LDA permittivity and Born charges by perturbation theory in VASP (40 atoms): 1,201 s on 32 vCPUs (AMD EPYC).", "LDA relaxation under constant forces in VASP, 2 runs (40 atoms): 425 to 532 s each on 32 vCPUs (AMD EPYC).", "LDA levels on a fine mesh in VASP (40 atoms): 674 s on 32 vCPUs (AMD EPYC).", "HSE06 single point in VASP (40 atoms): 987 s on 32 vCPUs (AMD EPYC).", "dielectric-dependent hybrid single point in VASP (40 atoms): 700 s on 32 vCPUs (Intel Xeon)."]}